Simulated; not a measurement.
{"film": "amorphous InGaZnO₄ (cooled at 3 K/ps)", "defect": "one added H", "method": "Plane-wave PAW DFT in VASP 6.6.1, with the potentials In_d, Ga_d_GW, Zn, O and H, at 450 eV, in a periodic amorphous cell of about 72 metal atoms, made self-consistent at the one k-point (¼, ¼, ¼). Each run begins with a rough one in PBEsol, which in a charged cell gives a BRMIX warning, as it starts from neutral atoms. Every run is a single point at a structure that r²SCAN relaxed in our DFT code, in a cell that a learned potential had quenched. A defect's structure is a minimum from a search about one site. It needn't be the lowest there, nor its charge the stable one. The cell has one defect for about 100 O, and a uniform background cancels any charge. Its O are matched to the perfect film's by the least movement, which also names any vacant site, and a distance from the defect is from the nearest of that site and its H. r²SCAN and LAK are meta-GGAs, and HSE06 is a screened hybrid. A quadrupole coupling, as NMR sees it, is C_Q = eQV_zz/h, where V_zz is the largest principal value in size of the electric field gradient at the nucleus, with the atoms at rest and no spin. η is that tensor's asymmetry, from 0 to 1, and near 1 the sign of C_Q means little. Q is 2.85783 for ²H, −25.58 for ¹⁷O, 772 for ¹¹⁵In, 107 for ⁷¹Ga and 122 for ⁶⁷Zn, in mb (Pyykkö, Mol. Phys. 116, 1328, 2018), the last good to 8%. The cores are frozen, so their polarisation is left out. The atoms described are any H, any hydroxyl's O, the nearest metal to any H on metal and, where electrons are trapped, the nearby metal or pair of metals whose spheres gain most s electrons in r²SCAN. Beside an H, those must also match the metals that hold the electrons in our DFT code. If that leaves no O or no metal, the most changed one is added, which is that within 4 Å whose 1s level the defect moves most, up or down. In, Ga and Zn count as bonded to O within 2.65, 2.35 and 2.5 Å, and to H within 2.45, 2.2 and 2.25, and H to O within 1.3.", "film's_making": "The film is modelled by 8 cubic, periodic and stoichiometric cells of 168 atoms, with no surface and no hydrogen of their own. A learned potential cooled each from a melt, at 3 K/ps from 1,900 to 700 K, at no pressure. r²SCAN relaxed the cells to zero pressure, though a cube keeps a shear stress of about 1 GPa, and aged them: it put a vacancy (neutral, and +2) or a proton at each O, or a hydride beside each metal atom, relaxed, undid that and relaxed again, and kept any form that was over 0.04 eV lower with no O–O or metal–metal bond. A wider search can still find lower ones. A sputtered or ALD film isn't made so, and its structure may differ.", "known_errors": "Against PySCF's r²SCAN with all electrons in 11 small molecules, the gradients at In, Ga and Zn were on average 10 to 12% too small with the usual potentials, and 2 to 4% with semicore ones, which free the next s and p shells. With either they were about 4% too small at O, and 3% too large at H. In four cells of amorphous InGaZnO₄, semicore potentials raised In's by 10%, Ga's by 9% and Zn's by 4%. No value here is corrected for that. In five defects' cells with the usual potentials, a cutoff of 600 eV or four k-points moved an element's in r²SCAN by under 1% on average. No larger cell was tried, and no second code has repeated a film.", "lab_check": "Against seven measured couplings of Zn, Ga and O in crystalline oxides and hydroxides, r²SCAN's median miss was 20%, which misses our bar of 15%, LAK's 20% and HSE06's 18%. r²SCAN's were 20 to 26% too small at three Ga, 43% at the one Zn, and up to 17% too large at three O. With semicore potentials, which we tried afterwards, its median miss was 18%. We found none at In or H, or in a film.", "series": "Quadrupole couplings: added H atoms in amorphous InGaZnO₄ (cooled at 3 K/ps)", "cell": {"name": "cell 7, site 114", "atoms_with_no_defect": "In24 Ga24 Zn24 O96", "side_Å": 12.9, "film's_density_g/cm³": 5.88}, "charge": "+1", "hydrogen_is": "a hydroxyl", "atoms_within_4_Å_of_the_defect_or_described_below,_by_their_numbers_in_this_cell,_xyz_in_Å": "H 168: 0.00 0.00 0.00; O 120: -0.32 0.39 -0.86; O 155: 0.40 -0.53 1.58; Zn 62: 1.40 0.40 -1.87; Zn 65: -1.03 2.16 -0.11; O 82: 2.04 -1.23 -0.45; In 16: -1.48 -1.42 -1.40; Ga 30: 0.94 1.16 2.09; O 101: -2.46 -1.12 0.51; O 114: -0.48 -2.82 -0.15; O 142: 0.29 2.62 1.18; Ga 36: 1.88 -1.76 1.41; In 19: -1.12 -2.07 1.82; O 103: 2.64 1.50 1.43; O 154: 0.12 -2.02 -2.68; O 151: -2.73 1.93 0.99; O 93: 1.93 2.45 -1.58; In 4: 1.31 -3.20 -1.29; Ga 24: -3.66 0.25 0.59; O 132: -3.45 0.86 -1.21; In 0: 2.24 3.23 0.34", "about_this_form": ["The film doesn't go back once this defect is undone, so its changes include a lasting rearrangement."], "nuclei": [{"nucleus": "²H of atom 168", "is": "a hydroxyl's H", "neighbours_(and_how_many_O_each_metal_has)": "nearest O at 1.001 and 1.71 Å; its O has Zn at 2.00 Å (5 O), Zn at 2.05 Å (4 O), In at 2.21 Å (5 O)", "C_Q_MHz": {"r²SCAN": 0.189, "LAK": 0.187, "HSE06": 0.19}, "η": {"r²SCAN": 0.08, "LAK": 0.08, "HSE06": 0.08}}, {"nucleus": "¹⁷O of atom 120", "is": "a hydroxyl's O", "neighbours_(and_how_many_O_each_metal_has)": "Zn at 2.00 Å (5 O), Zn at 2.05 Å (4 O), In at 2.21 Å (5 O); H at 1.001 Å", "from_the_defect_Å": 1.0, "in_the_perfect_film": "Zn at 1.96 Å (5 O), Zn at 2.01 Å (4 O), Zn at 2.09 Å (4 O), In at 2.13 Å (5 O)", "moved_from_there_Å": 0.82, "in_the_perfect_film_in_r²SCAN": {"C_Q_MHz": -2.11, "η": 0.23}, "C_Q_MHz": {"r²SCAN": -3.77, "LAK": -4.19, "HSE06": -3.76}, "η": {"r²SCAN": 0.36, "LAK": 0.3, "HSE06": 0.38}}, {"nucleus": "⁶⁷Zn of atom 65", "is": "the most changed metal within 4 Å", "neighbours": "O at 1.90, 1.95, 2.03 and 2.05 Å; nearest metal In at 2.97 Å", "from_the_defect_Å": 2.39, "in_the_perfect_film": "O at 1.89, 2.01, 2.01 and 2.02 Å; nearest metal Zn at 2.78 Å", "moved_from_there_Å": 0.08, "in_the_perfect_film_in_r²SCAN": {"C_Q_MHz": 19.6, "η": 0.94}, "C_Q_MHz": {"r²SCAN": -20.1, "LAK": -20.3, "HSE06": -21.0}, "η": {"r²SCAN": 0.37, "LAK": 0.37, "HSE06": 0.34}}], "other_atoms_within_4_Å": {"columns": "the atom (and its neighbours), its distance from the defect in Å, C_Q in MHz in the perfect film in r²SCAN, the same here in r²SCAN, LAK and HSE06, and η here in r²SCAN", "rows": ["O 155 (InGa2) 1.71 5.59 4.21 4.00 4.39 0.88", "Zn 62 (5 O) 2.37 -23.9 -19.1 -19.4 -19.4 0.63", "O 82 (In2GaZn) 2.43 -1.87 -1.86 -1.81 -1.86 0.61", "In 16 (5 O) 2.48 94 230 228 244 0.20", "Ga 30 (4 O) 2.57 -14.9 -13.9 -13.9 -14.5 0.73", "O 101 (In2Ga) 2.75 4.60 4.89 4.53 5.12 0.19", "O 114 (In3Zn) 2.87 1.23 0.95 0.77 1.09 0.70", "O 142 (InGaZn) 2.89 3.33 3.48 3.30 3.56 0.55", "Ga 36 (5 O) 2.93 19.5 18.5 18.6 19.0 0.24", "In 19 (6 O) 2.97 -152 -134 -133 -143 0.69", "O 103 (In2Ga) 3.36 4.72 4.66 4.22 4.96 0.15", "O 154 (In2Ga) 3.36 4.15 4.14 3.80 4.39 0.52", "O 151 (InGa2Zn) 3.48 2.06 2.02 1.87 2.12 0.63", "O 93 (InZn3) 3.50 -2.45 -2.14 -1.96 -2.33 0.97", "In 4 (7 O) 3.69 -128 -142 -142 -150 0.61", "Ga 24 (5 O) 3.72 -7.3 -7.4 -7.4 -7.6 0.62", "O 132 (In2Ga) 3.75 -3.91 -3.66 -3.49 -3.81 0.90", "In 0 (5 O) 3.94 -140 -147 -146 -154 0.54"]}, "run_times": ["r²SCAN ground state, with core levels and field gradients, in VASP, 2 runs (168 to 169 atoms): 714 to 1,044 s each on 16 vCPUs (Intel Xeon).", "LAK ground state, with core levels and field gradients, in VASP (169 atoms): 915 s on 16 vCPUs (AMD EPYC).", "HSE06 ground state, with core levels and field gradients, in VASP (169 atoms): 3,174 s on 16 vCPUs (AMD EPYC)."]}